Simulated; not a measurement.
{"formula": "CaSb6S8I4", "space_group": "P-1", "property": "Mössbauer parameters", "of": {"nucleus": "121Sb"}, "method": {"name": "r²SCAN+rVV10", "program": "dft", "known_error": "In our tests its isomer shifts missed 16 measured ones by 0.5 mm/s on average, and its quadrupole couplings missed 83 measured ones of various elements, three of them Sb's, by 10% in the median."}, "notes": ["The parameters are for atoms at rest. Velocities are for the γ ray of 37.13 keV. The coupling is eQVzz, for the ground level's tabulated quadrupole moment Q of −543 mb (Stone, IAEA, INDC(NDS)-0833, 2021). A site's number counts its element's sites in the structure's order.", "The isomer shift is against InSb, from the density at the nucleus by a straight line that is fitted to the measured shifts of 16 sites. In our tests that line put InSb itself at +0.47 mm/s, and not at zero. How well it ranks similar crystals hasn't been tested.", "Spin–orbit coupling is left out, which can move the gradients at and beside Sb and I. In our tests it moved some heavy elements' by next to nothing, and Bi's in Bi₂Se₃ by over half.", "The remaining notes are on the crystal's structure and ground state.", "The gap in r²SCAN+rVV10 is typically 20 to 30% too narrow, by our tests.", "With spin–orbit coupling a gap in r²SCAN+rVV10 is usually too narrow, so it needn't be nearer the real one than the gap without."], "structure": {"cell": {"a": 7.278, "b": 8.988, "c": 9.076, "alpha": 91.64, "beta": 107.99, "gamma": 95.82}, "sites": [["Ca", "1a", 0, 0, 0], ["Sb", "2i", 0.2152, 0.2979, 0.7734], ["Sb", "2i", 0.2446, 0.9303, 0.437], ["Sb", "2i", 0.2512, 0.6419, 0.1488], ["S", "2i", 0.0847, 0.3164, 0.0067], ["S", "2i", 0.0894, 0.0185, 0.7173], ["S", "2i", 0.103, 0.6448, 0.3937], ["S", "2i", 0.3555, 0.9205, 0.1988], ["I", "2i", 0.3406, 0.2813, 0.448], ["I", "2i", 0.3518, 0.6716, 0.8531]], "relaxed_in": "r²SCAN+rVV10", "starting_structure": "a guess, made by putting other elements into another crystal's structure, and relaxing or resizing it with learned potentials"}, "values": {"sites": {"Sb1": {"isomer_shift_mm_per_s": -5.46, "quadrupole_coupling_mm_per_s": 10.19, "Vzz_1e21_V_per_m2": -23.2, "asymmetry": 0.11, "Vzz_axis": "at 31° to its shortest bond (to S)"}, "Sb2": {"isomer_shift_mm_per_s": -5.96, "quadrupole_coupling_mm_per_s": 8.18, "Vzz_1e21_V_per_m2": -18.7, "asymmetry": 0.22, "Vzz_axis": "at 41° to its shortest bond (to S)"}, "Sb3": {"isomer_shift_mm_per_s": -5.88, "quadrupole_coupling_mm_per_s": 8.57, "Vzz_1e21_V_per_m2": -19.5, "asymmetry": 0.23, "Vzz_axis": "at 35° to its shortest bond (to S)"}}, "mean_isomer_shift_mm_per_s": -5.77}, "ground_state": {"method": "r²SCAN+rVV10", "program": "dft", "energy_above_hull_meV_per_atom": 0, "magnetic_order": "none"}, "notes_on_the_results": {"notes": ["By Löwdin's projections, Sb1's valence shell holds 1.85 s and 2.43 p electrons, of which the p orbital along the axis of Vzz holds 0.94 electrons, and the two across it 0.75 each on average; Sb2's valence shell holds 1.86 s and 2.39 p electrons, of which the p orbital along the axis of Vzz holds 0.90 electrons, and the two across it 0.74 each on average; Sb3's valence shell holds 1.87 s and 2.40 p electrons, of which the p orbital along the axis of Vzz holds 0.90 electrons, and the two across it 0.75 each on average. These counts move charge from anions to cations, so they compare only between sites with like neighbours, and to about 0.03 electron. In our tests an imbalance of under 0.2 electron followed the gradient poorly. In a few test crystals an s electron was worth about −19 mm/s of shift, and a p electron +1."]}, "run_times": {"this_property": ["r²SCAN+rVV10 single point with electric field gradients (19 atoms, 72 k-points): 27 s on 16 vCPUs (Intel Xeon).", "r²SCAN+rVV10 single point (19 atoms, 72 k-points): 42 s on 16 vCPUs (Intel Xeon).", "Together these used 18 vCPU-minutes."]}}